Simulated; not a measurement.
{"formula": "Ti4Ge3Si", "space_group": "P2_1/m", "property": "dilute substitutional solute", "of": {"solute": "As"}, "method": {"name": "r²SCAN supercell, relaxed in a fixed cell and corrected for its strain", "program": "dft", "known_error": "In pure non-magnetic metals, plain r²SCAN missed 22 measured heats of solution by 0.13 eV on average and up to 0.5, 32 changes of volume by 0.6 Å³ and up to 3.8, with transition metals' the worst, and 18 bindings with a vacancy by 0.07 eV and up to 0.2, and all three heats at saturation were 0.3 to 0.7 eV too high; no compound was checked."}, "notes": ["One atom of As took the place of one of Ge or Si or Ti in a supercell of 96 atoms that repeats every 10.2 Å, and the atoms were relaxed in the fixed cell. Each of eight unlike sites was calculated.", "No site between the atoms was calculated. Each relaxation kept its starting symmetry, so a lower form with less would have been missed. Zero-point motion and the entropy of vibrations are left out.", "An element's sites are numbered in the order in which the structure lists them."], "values": {"replaces": "Ge", "site": ["Ge", "2e", 0.8376, 0.25, 0.5248], "heat_of_solution_from_its_element_eV": -0.15, "chemical_potential_of_the_replaced_atom_for_that_heat_from_its_element_eV": 0.0, "heat_of_solution_at_saturation_eV": 0.65, "change_of_volume_Å3_per_solute_atom": 0.2}, "structure": {"cell": {"a": 5.078, "b": 3.701, "c": 13.306, "beta": 90.22}, "sites": [["Ti", "2e", 0.1244, 0.25, 0.3367], ["Ti", "2e", 0.1334, 0.25, 0.8349], ["Ti", "2e", 0.3629, 0.25, 0.5926], ["Ti", "2e", 0.3672, 0.25, 0.0892], ["Ge", "2e", 0.6518, 0.25, 0.7735], ["Ge", "2e", 0.8376, 0.25, 0.5248], ["Ge", "2e", 0.8414, 0.25, 0.0261], ["Si", "2e", 0.6491, 0.25, 0.2731]], "relaxed_in": "r²SCAN", "starting_structure": "an ordered model of a disordered alloy, made by putting other elements into a structure from the Materials Project or the Crystallography Open Database and relaxing it with the learned potential PET-OMat"}, "ground_state": {"method": "r²SCAN", "program": "dft", "energy_above_hull_meV_per_atom": 32, "magnetic_order": "none"}, "notes_on_the_results": {"notes": ["Its heat of solution on Ge2 is −0.15 eV, counted from black As (space group Cmce, not its usual form), so dissolving it gives off heat. That is for the growth of the host that favours the solute most, with a chemical potential, counted from the element at 0 K, of 0.00 eV for Ge, in equilibrium with solid Ti₅Ge₄ from the Materials Project and solid TiSi from the Materials Project. It would be −0.13 eV on Ge3, −0.13 eV on Ge1, −0.09 eV on Si, 2.23 eV on Ti1, 2.39 eV on Ti2, 2.47 eV on Ti3 and 2.66 eV on Ti4, in the growth that favours each. At saturation the heat on Ge2 is 0.65 eV, with chemical potentials, counted from the elements at 0 K, of −0.80 eV for As and 0.00 eV for Ge, in equilibrium with elemental Ge, solid Ti₅Ge₄ from the Materials Project and solid Ti₅Si₂As₂ from Alexandria. That heat depends on how stable solid Ti₅Si₂As₂ really is, for which only a predicted structure was used. The higher that is, the less dissolves. The host lies 32 meV per atom above its competing phases, which set the chemical potentials. Its own atoms' are on average that much higher, and one element's may be several times that, which would shift the heats.", "Relaxing moves the nearest atoms: 2 Ge by 0.06 Å outwards on average; 7 Ti by 0.02 Å inwards on average. By the cell's stress and the host's bulk modulus, each atom of As would hardly change the crystal's volume, by 0.2 Å³. No moment was put on the solute."]}, "run_times": {"this_property": ["Choice of a supercell: 3 s on 16 vCPUs (AMD EPYC).", "r²SCAN single point, 19 runs: from 23 s (16 atoms, 576 k-points) to 8.8 min (96 atoms, 96 k-points) on 16 vCPUs (AMD EPYC), summing to 77 min.", "r²SCAN relaxation in a fixed cell, 16 runs (96 atoms, 12 k-points): from 85 s (4 steps) to 3.5 min (9 steps) on 16 vCPUs (AMD EPYC), summing to 34 min.", "Together these used 29 vCPU-hours.", "Its runs, timed or not, include those on the perfect crystal, but not any shared ones behind its elements' energies and its competing phases."]}}